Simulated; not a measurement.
{"material": "amorphous Hf₀.₇Al₀.₃O₁.₃₅N₀.₃₄ on InP", "family": "amorphous insulators on silicon, germanium and other cubic channels", "design": {"channel": "InP", "host": "Hf", "guest": "Al", "share": 0.3, "nitrogen": 0.2}, "what": "one periodic stack of amorphous Hf₀.₇Al₀.₃O₁.₃₅N₀.₃₄ and InP(001), with two interfaces", "formula": "Al17Hf39In48N21O84P40", "method": "A stack is periodic, with two abrupt interfaces on InP(001), and has no native oxide, interlayer, hydrogen or fixed charge. Both of the channel's faces end in In. The insulator has just enough extra anions to take the electrons of the faces' cut bonds. The insulator was melted and quenched between the faces by the learned potential PET-MAD, with every mass set to 25 u, under restraints that keep the channel whole, its back bonds free of anions, the anions apart and the film unpolarised. Then r²SCAN relaxed it for up to about eight steps at one k-point, with the channel's inner planes held, and lined up the two sides by the potentials at their atoms. The insulator's edges are medians over 6 cells of the glass alone, which PET-MAD quenched and r²SCAN relaxed. They are from PBE0 with 1/ε∞ of exact exchange, in one snapshot of PET-MAD's zero-point and 300 K vibrations. The channel's edges are HSE06's at r²SCAN's lattice, with the valence edge raised as spin–orbit coupling raises r²SCAN's. The code is our DFT code, but for the channel's lattice and spin–orbit shift and the glass's ε∞, which are VASP's.", "check_against_measurements": {"summary": "This method failed its check, against internal photoemission from one group on 12 channels and photoemission from seven groups on silicon. Between channels, a change in the insulator's conduction edge over the channel's valence edge was 0.68 eV off (root mean square), where 0.5 was allowed and predicting no change gives 0.70. A change of insulator was 0.69 eV off for electrons, against 0.64, and 0.87 for holes, against 0.92. Without silica, both were about twice as far off as predicting no change. Against internal photoemission, the conduction edges of insulators other than silica lay 0.5 eV too low on silicon, on average, and 0.5 eV too high on germanium. Barriers for holes were 0.7 eV too high on average, and Al₂O₃'s and HfO₂'s on silicon 0.9 to 2.3 eV too high. Nine of the alloy channels weren't compared, SiGe among them. The channel's gap, which the barrier for electrons subtracts, is unchecked, as are the density, the permittivity and the bonds.", "properties": {}}, "caveats": ["The potential feels no long-range field, and it sets where the ions near the interface end up, and so the interface's dipole. Melting eight pairs again in r²SCAN moved their mean barriers by up to 0.7 eV, and the standard errors leave that out.", "A stack has a gap if r²SCAN gives it over 0.3 eV at its one k-point. The others are averaged in, and the mean is unsound if they are the majority.", "By our own rule, a cell is partly crystallised if its cations' strongest Bragg peak is over half a perfect crystal's. Glassy ones have 0.15 to 0.4 of it, and some lie between.", "The hybrid's gaps of these glasses can miss those of real films by about 2 eV either way. Silica's is 9.9 eV against a measured 8.9 (Afanas'ev and Stesmans, 2000)."], "this_stack": {"electron_barrier_ev": 2.265, "hole_barrier_ev": 1.304, "r2scan_gap_at_one_k_point_ev": 1.642}, "mean_of_all_stacks": {"electron_barrier_ev": 2.353, "hole_barrier_ev": 1.218, "percent_with_a_gap": 90.0}, "partly_crystallised": false, "strongest_bragg_peak_of_the_cations": 0.18, "mean_atom_of_the_channel_faces": {"bonds_to_insulator_anions": 2.188, "bonds_to_insulator_cations": 0.188, "bonds_along_the_face": 0.0, "share_with_under_four_bonds": 0.0}, "largest_force_left_ev_angstrom": 0.091, "quench_ps": 14.1, "structure_from_learned_potential": {"lattice_angstrom": [[11.81, 0.0, 0.0], [0.0, 11.81, 0.0], [0.0, 0.0, 31.737]], "sites_fractional": [["In", 0.0302, 0.0284, 0.4609], ["In", 0.2416, 0.2765, 0.466], ["In", 0.0338, 0.5048, 0.4636], ["In", 0.2511, 0.7463, 0.4736], ["In", 0.5312, 0.036, 0.469], ["In", 0.7628, 0.2781, 0.4606], ["In", 0.4934, 0.4731, 0.4725], ["In", 0.7192, 0.7217, 0.4623], ["P", 0.1373, 0.3833, 0.4096], ["P", 0.3806, 0.1359, 0.424], ["P", 0.1323, 0.8715, 0.4216], ["P", 0.3823, 0.627, 0.4241], ["P", 0.6212, 0.3823, 0.4164], ["P", 0.8863, 0.1374, 0.4193], ["P", 0.6239, 0.8809, 0.4218], ["P", 0.8819, 0.6206, 0.4213], ["In", 0.0058, 0.2556, 0.3694], ["In", 0.2579, 0.0034, 0.375], ["In", 0.0009, 0.7509, 0.3736], ["In", 0.2645, 0.5151, 0.3705], ["In", 0.5005, 0.2493, 0.372], ["In", 0.7541, 0.0029, 0.374], ["In", 0.4998, 0.753, 0.3739], ["In", 0.7553, 0.5045, 0.3718], ["P", 0.125, 0.125, 0.3256], ["P", 0.375, 0.375, 0.3256], ["P", 0.125, 0.625, 0.3256], ["P", 0.375, 0.875, 0.3256], ["P", 0.625, 0.125, 0.3256], ["P", 0.875, 0.375, 0.3256], ["P", 0.625, 0.625, 0.3256], ["P", 0.875, 0.875, 0.3256], ["In", 0.0, 0.0, 0.2791], ["In", 0.25, 0.25, 0.2791], ["In", 0.0, 0.5, 0.2791], ["In", 0.25, 0.75, 0.2791], ["In", 0.5, 0.0, 0.2791], ["In", 0.75, 0.25, 0.2791], ["In", 0.5, 0.5, 0.2791], ["In", 0.75, 0.75, 0.2791], ["P", 0.125, 0.375, 0.2326], ["P", 0.375, 0.125, 0.2326], ["P", 0.125, 0.875, 0.2326], ["P", 0.375, 0.625, 0.2326], ["P", 0.625, 0.375, 0.2326], ["P", 0.875, 0.125, 0.2326], ["P", 0.625, 0.875, 0.2326], ["P", 0.875, 0.625, 0.2326], ["In", 0.0, 0.25, 0.1861], ["In", 0.25, 0.0, 0.1861], ["In", 0.0, 0.75, 0.1861], ["In", 0.25, 0.5, 0.1861], ["In", 0.5, 0.25, 0.1861], ["In", 0.75, 0.0, 0.1861], ["In", 0.5, 0.75, 0.1861], ["In", 0.75, 0.5, 0.1861], ["P", 0.125, 0.125, 0.1395], ["P", 0.375, 0.375, 0.1395], ["P", 0.125, 0.625, 0.1395], ["P", 0.375, 0.875, 0.1395], ["P", 0.625, 0.125, 0.1395], ["P", 0.875, 0.375, 0.1395], ["P", 0.625, 0.625, 0.1395], ["P", 0.875, 0.875, 0.1395], ["In", 0.9974, 0.9979, 0.0945], ["In", 0.253, 0.2508, 0.097], ["In", 0.992, 0.5041, 0.0951], ["In", 0.2439, 0.7546, 0.0922], ["In", 0.5083, 0.9933, 0.0934], ["In", 0.7498, 0.2537, 0.0925], ["In", 0.4941, 0.5015, 0.0905], ["In", 0.739, 0.7612, 0.0931], ["P", 0.1249, 0.3745, 0.0547], ["P", 0.3843, 0.1298, 0.0528], ["P", 0.1049, 0.8666, 0.0444], ["P", 0.3693, 0.6353, 0.0423], ["P", 0.6156, 0.368, 0.0413], ["P", 0.8796, 0.1266, 0.0496], ["P", 0.6175, 0.8744, 0.0389], ["P", 0.8602, 0.6279, 0.0513], ["In", 0.05, 0.2156, 0.0088], ["In", 0.2499, 0.0031, 0.0163], ["In", 0.9665, 0.7372, 0.9941], ["In", 0.2138, 0.5233, 0.0083], ["In", 0.5075, 0.2189, 0.9958], ["In", 0.7458, 0.0122, 0.9991], ["In", 0.4774, 0.7561, 0.9849], ["In", 0.7142, 0.5313, 0.0053], ["N", 0.9355, 0.1351, 0.6173], ["N", 0.3441, 0.3933, 0.5093], ["O", 0.4535, 0.0662, 0.8502], ["O", 0.3376, 0.1372, 0.5544], ["O", 0.8543, 0.927, 0.6354], ["Hf", 0.5144, 0.5442, 0.9145], ["O", 0.7332, 0.1633, 0.6589], ["O", 0.6291, 0.1181, 0.9666], ["Al", 0.2698, 0.5301, 0.5291], ["N", 0.6283, 0.1918, 0.5849], ["O", 0.0619, 0.5927, 0.9804], ["O", 0.9858, 0.6431, 0.7208], ["O", 0.843, 0.538, 0.9511], ["Hf", 0.6954, 0.8322, 0.7268], ["Hf", 0.3155, 0.8173, 0.7476], ["O", 0.3029, 0.855, 0.8624], ["O", 0.764, 0.9919, 0.5557], ["Al", 0.3612, 0.8027, 0.571], ["O", 0.1386, 0.8532, 0.7607], ["Hf", 0.9656, 0.3223, 0.5428], ["O", 0.2105, 0.6811, 0.7195], ["O", 0.7629, 0.3617, 0.615], ["Hf", 1.0, 0.4619, 0.942], ["O", 0.9575, 0.3062, 0.9646], ["Hf", 0.6789, 0.8453, 0.8529], ["O", 0.8413, 0.9252, 0.8639], ["Al", 0.6327, 0.8955, 0.5655], ["O", 0.8182, 0.2479, 0.8091], ["O", 0.1085, 0.9707, 0.5913], ["O", 0.6554, 0.4689, 0.8971], ["O", 0.3448, 0.9579, 0.7867], ["O", 0.1223, 0.1818, 0.751], ["Hf", 0.2053, 0.3307, 0.7499], ["N", 0.3108, 0.8668, 0.6851], ["O", 0.8426, 0.4085, 0.4999], ["O", 0.4685, 0.069, 0.6604], ["N", 0.9661, 0.1214, 0.8818], ["N", 0.8516, 0.7854, 0.9447], ["Hf", 0.1092, 0.1922, 0.856], ["Al", 0.0829, 0.7317, 0.6071], ["N", 0.6335, 0.7671, 0.6703], ["Hf", 0.2995, 0.304, 0.5655], ["O", 0.8291, 0.2086, 0.5473], ["O", 0.9615, 0.7723, 0.5799], ["O", 0.2705, 0.0301, 0.9026], ["O", 0.3729, 0.7286, 0.925], ["Hf", 0.8811, 0.0662, 0.6778], ["O", 0.6647, 0.1488, 0.485], ["Al", 0.313, 0.0016, 0.8446], ["Hf", 0.7237, 0.6169, 0.7976], ["Hf", 0.5708, 0.096, 0.902], ["N", 0.876, 0.0463, 0.9566], ["O", 0.5612, 0.1427, 0.7632], ["Al", 0.8463, 0.5037, 0.6119], ["Al", 0.8326, 0.7183, 0.557], ["O", 0.4025, 0.4398, 0.9411], ["O", 0.3418, 0.9531, 0.5975], ["O", 0.9534, 0.0842, 0.7923], ["O", 0.3807, 0.5532, 0.8702], ["Hf", 0.9329, 0.9237, 0.9179], ["O", 0.5875, 0.3371, 0.8253], ["O", 0.8157, 0.4819, 0.822], ["O", 0.6008, 0.4544, 0.6558], ["O", 0.3707, 0.6425, 0.5361], ["O", 0.2987, 0.3103, 0.7014], ["N", 0.0073, 0.9868, 0.7122], ["Hf", 0.5814, 0.3166, 0.7631], ["N", 0.8986, 0.2439, 0.7056], ["Hf", 0.417, 0.7267, 0.8568], ["O", 0.1776, 0.1163, 0.4881], ["O", 0.3865, 0.5414, 0.6643], ["O", 0.8717, 0.4658, 0.6753], ["Hf", 0.7515, 0.6574, 0.921], ["Al", 0.1043, 0.465, 0.611], ["O", 0.4357, 0.6958, 0.725], ["Hf", 0.2045, 0.0194, 0.5402], ["O", 0.8965, 0.3762, 0.8906], ["N", 0.4259, 0.3094, 0.6101], ["O", 0.4682, 0.4278, 0.7415], ["O", 0.6246, 0.3921, 0.532], ["O", 0.7941, 0.5707, 0.5626], ["O", 0.5599, 0.5913, 0.8015], ["O", 0.0857, 0.3449, 0.6479], ["O", 0.0782, 0.3599, 0.5002], ["N", 0.9706, 0.4449, 0.585], ["N", 0.7234, 0.1864, 0.8856], ["N", 0.6083, 0.6301, 0.9641], ["Hf", 0.8213, 0.0881, 0.8374], ["N", 0.4274, 0.7419, 0.6264], ["Hf", 0.1118, 0.5716, 0.7543], ["Al", 0.9841, 0.3681, 0.6879], ["Al", 0.727, 0.4967, 0.5205], ["O", 0.0397, 0.5916, 0.8083], ["O", 0.1742, 0.421, 0.9571], ["Al", 0.7851, 0.2058, 0.6041], ["O", 0.823, 0.7753, 0.508], ["O", 0.2613, 0.4837, 0.7721], ["O", 0.5199, 0.8432, 0.8262], ["O", 0.618, 0.9405, 0.9029], ["O", 0.1183, 0.6007, 0.6346], ["N", 0.0606, 0.32, 0.8169], ["Hf", 0.4855, 0.8803, 0.6627], ["Hf", 0.5405, 0.6234, 0.6455], ["O", 0.7256, 0.7866, 0.5872], ["O", 0.5742, 0.9519, 0.6128], ["O", 0.1805, 0.1175, 0.6514], ["N", 0.0594, 0.4099, 0.7356], ["Hf", 0.0947, 0.021, 0.7659], ["O", 0.8268, 0.6407, 0.6403], ["Hf", 0.9276, 0.9796, 0.5791], ["N", 0.6188, 0.5991, 0.4979], ["O", 0.7741, 0.6916, 0.8587], ["Al", 0.8529, 0.6176, 0.6961], ["O", 0.0929, 0.8661, 0.9298], ["O", 0.2281, 0.7546, 0.5966], ["Hf", 0.2818, 0.6867, 0.6573], ["O", 0.097, 0.8177, 0.654], ["O", 0.1914, 0.1388, 0.976], ["Hf", 0.7327, 0.3344, 0.684], ["O", 0.2789, 0.8702, 0.5234], ["O", 0.5746, 0.7004, 0.8856], ["Hf", 0.2148, 0.9599, 0.6412], ["Hf", 0.4375, 0.3703, 0.6752], ["Al", 0.6924, 0.1184, 0.5378], ["O", 0.8526, 0.7896, 0.6973], ["O", 0.1826, 0.0646, 0.825], ["Hf", 0.5172, 0.9924, 0.7908], ["Al", 0.7764, 0.7909, 0.6408], ["Hf", 0.4189, 0.5765, 0.7671], ["O", 0.3357, 0.7013, 0.7996], ["N", 0.539, 0.9272, 0.7288], ["O", 0.2245, 0.4627, 0.5776], ["O", 0.7235, 0.3824, 0.7443], ["N", 0.2303, 0.2679, 0.8921], ["O", 0.0217, 0.9978, 0.5243], ["Hf", 0.481, 0.096, 0.5946], ["O", 0.5153, 0.7997, 0.5493], ["N", 0.5704, 0.2683, 0.6971], ["Hf", 0.9847, 0.4591, 0.8405], ["O", 0.5558, 0.018, 0.5363], ["O", 0.6769, 0.0055, 0.82], ["O", 0.3464, 0.8967, 0.9778], ["Hf", 0.7282, 0.3541, 0.8564], ["O", 0.7475, 0.6239, 0.7359], ["Al", 0.2823, 0.1613, 0.9296], ["Hf", 0.2636, 0.4329, 0.9038], ["Hf", 0.5981, 0.0964, 0.7002], ["Hf", 0.8697, 0.1954, 0.9246], ["Hf", 0.2594, 0.8671, 0.9241], ["Hf", 0.5881, 0.3681, 0.5914], ["Hf", 0.027, 0.8151, 0.7096], ["Al", 0.5246, 0.6513, 0.5417], ["O", 0.7475, 0.9982, 0.7133], ["O", 0.1632, 0.5994, 0.4984], ["O", 0.0919, 0.4979, 0.8891], ["O", 0.7167, 0.7908, 0.7891], ["O", 0.129, 0.2413, 0.5731], ["O", 0.5569, 0.5637, 0.5866], ["Al", 0.0814, 0.2013, 0.6246], ["O", 0.4316, 0.1725, 0.9377], ["Hf", 0.9519, 0.2514, 0.7679]]}, "structure_after_r2scan": {"lattice_angstrom": [[11.81, 0.0, 0.0], [0.0, 11.81, 0.0], [0.0, 0.0, 31.737]], "sites_fractional": [["In", 0.0293, 0.0255, 0.4585], ["In", 0.2364, 0.2738, 0.4648], ["In", 0.0199, 0.4935, 0.4665], ["In", 0.2448, 0.738, 0.4724], ["In", 0.5273, 0.031, 0.4678], ["In", 0.763, 0.2751, 0.4635], ["In", 0.4946, 0.4679, 0.4716], ["In", 0.7178, 0.7181, 0.4614], ["P", 0.1314, 0.3857, 0.4098], ["P", 0.3778, 0.1337, 0.4233], ["P", 0.1303, 0.8669, 0.4201], ["P", 0.3818, 0.6239, 0.4242], ["P", 0.6222, 0.3757, 0.4163], ["P", 0.8839, 0.1373, 0.419], ["P", 0.6225, 0.8784, 0.4211], ["P", 0.8798, 0.6178, 0.4207], ["In", 0.0046, 0.2548, 0.3696], ["In", 0.2563, 0.0013, 0.375], ["In", 0.9979, 0.7476, 0.3734], ["In", 0.2626, 0.5137, 0.371], ["In", 0.4992, 0.2469, 0.372], ["In", 0.7532, 0.0022, 0.3743], ["In", 0.498, 0.7506, 0.374], ["In", 0.753, 0.5017, 0.3723], ["P", 0.125, 0.125, 0.3256], ["P", 0.375, 0.375, 0.3256], ["P", 0.125, 0.625, 0.3256], ["P", 0.375, 0.875, 0.3256], ["P", 0.625, 0.125, 0.3256], ["P", 0.875, 0.375, 0.3256], ["P", 0.625, 0.625, 0.3256], ["P", 0.875, 0.875, 0.3256], ["In", 0.0, 0.0, 0.2791], ["In", 0.25, 0.25, 0.2791], ["In", 0.0, 0.5, 0.2791], ["In", 0.25, 0.75, 0.2791], ["In", 0.5, 0.0, 0.2791], ["In", 0.75, 0.25, 0.2791], ["In", 0.5, 0.5, 0.2791], ["In", 0.75, 0.75, 0.2791], ["P", 0.125, 0.375, 0.2326], ["P", 0.375, 0.125, 0.2326], ["P", 0.125, 0.875, 0.2326], ["P", 0.375, 0.625, 0.2326], ["P", 0.625, 0.375, 0.2326], ["P", 0.875, 0.125, 0.2326], ["P", 0.625, 0.875, 0.2326], ["P", 0.875, 0.625, 0.2326], ["In", 0.0, 0.25, 0.1861], ["In", 0.25, 0.0, 0.1861], ["In", 0.0, 0.75, 0.1861], ["In", 0.25, 0.5, 0.1861], ["In", 0.5, 0.25, 0.1861], ["In", 0.75, 0.0, 0.1861], ["In", 0.5, 0.75, 0.1861], ["In", 0.75, 0.5, 0.1861], ["P", 0.125, 0.125, 0.1395], ["P", 0.375, 0.375, 0.1395], ["P", 0.125, 0.625, 0.1395], ["P", 0.375, 0.875, 0.1395], ["P", 0.625, 0.125, 0.1395], ["P", 0.875, 0.375, 0.1395], ["P", 0.625, 0.625, 0.1395], ["P", 0.875, 0.875, 0.1395], ["In", 0.9974, 0.9973, 0.0939], ["In", 0.2541, 0.2496, 0.0966], ["In", 0.9917, 0.5039, 0.0947], ["In", 0.2446, 0.7533, 0.0913], ["In", 0.508, 0.9933, 0.0925], ["In", 0.7506, 0.2528, 0.092], ["In", 0.4944, 0.5008, 0.0896], ["In", 0.7403, 0.7596, 0.0922], ["P", 0.1244, 0.3728, 0.0541], ["P", 0.3838, 0.1295, 0.0509], ["P", 0.1038, 0.8644, 0.0431], ["P", 0.3693, 0.6339, 0.0404], ["P", 0.6149, 0.3655, 0.04], ["P", 0.8808, 0.127, 0.0482], ["P", 0.6163, 0.8722, 0.0376], ["P", 0.8625, 0.6281, 0.0493], ["In", 0.0536, 0.2138, 0.0077], ["In", 0.2508, 0.9991, 0.0145], ["In", 0.969, 0.7348, 0.9907], ["In", 0.2119, 0.5203, 0.007], ["In", 0.5051, 0.2183, 0.9926], ["In", 0.7449, 0.012, 0.9985], ["In", 0.4787, 0.7533, 0.9823], ["In", 0.715, 0.5298, 0.0042], ["N", 0.9358, 0.13, 0.6123], ["N", 0.3462, 0.3885, 0.5076], ["O", 0.4519, 0.0595, 0.8483], ["O", 0.3382, 0.1294, 0.5513], ["O", 0.8553, 0.9195, 0.6327], ["Hf", 0.5141, 0.5369, 0.9132], ["O", 0.7332, 0.1557, 0.6559], ["O", 0.63, 0.1186, 0.9642], ["Al", 0.27, 0.5236, 0.5283], ["N", 0.6301, 0.1845, 0.582], ["O", 0.0622, 0.5884, 0.9773], ["O", 0.9859, 0.6334, 0.7183], ["O", 0.8435, 0.5301, 0.9492], ["Hf", 0.6938, 0.8253, 0.7248], ["Hf", 0.3155, 0.8123, 0.7454], ["O", 0.3026, 0.8492, 0.8602], ["O", 0.766, 0.9848, 0.5528], ["Al", 0.3632, 0.793, 0.5693], ["O", 0.1424, 0.8511, 0.7572], ["Hf", 0.9755, 0.3031, 0.5447], ["O", 0.2059, 0.6763, 0.717], ["O", 0.7654, 0.3532, 0.6119], ["Hf", 0.9998, 0.455, 0.9402], ["O", 0.9604, 0.2982, 0.9621], ["Hf", 0.6793, 0.8371, 0.8508], ["O", 0.8416, 0.9164, 0.861], ["Al", 0.6343, 0.8883, 0.5638], ["O", 0.8162, 0.2405, 0.8074], ["O", 0.1103, 0.9634, 0.5881], ["O", 0.6555, 0.4631, 0.895], ["O", 0.3451, 0.9521, 0.7846], ["O", 0.1174, 0.1738, 0.7463], ["Hf", 0.2039, 0.3211, 0.7496], ["N", 0.3124, 0.855, 0.6819], ["O", 0.8488, 0.4127, 0.4954], ["O", 0.4676, 0.0614, 0.6578], ["N", 0.9643, 0.1137, 0.8803], ["N", 0.8523, 0.7754, 0.9408], ["Hf", 0.1077, 0.185, 0.8545], ["Al", 0.0844, 0.7251, 0.6064], ["N", 0.6336, 0.7586, 0.6682], ["Hf", 0.303, 0.2961, 0.5634], ["O", 0.8271, 0.2059, 0.542], ["O", 0.9647, 0.7652, 0.5778], ["O", 0.265, 0.0252, 0.8997], ["O", 0.374, 0.7246, 0.9227], ["Hf", 0.8791, 0.0574, 0.6752], ["O", 0.6619, 0.1411, 0.4824], ["Al", 0.3114, 0.9955, 0.8424], ["Hf", 0.7251, 0.6088, 0.7952], ["Hf", 0.5711, 0.0898, 0.9005], ["N", 0.8709, 0.0349, 0.9537], ["O", 0.5579, 0.1356, 0.7607], ["Al", 0.8495, 0.4943, 0.6099], ["Al", 0.8351, 0.7103, 0.5558], ["O", 0.4047, 0.4289, 0.9389], ["O", 0.3466, 0.9438, 0.5948], ["O", 0.9502, 0.0783, 0.7907], ["O", 0.3802, 0.547, 0.8688], ["Hf", 0.932, 0.9147, 0.9152], ["O", 0.5892, 0.332, 0.8226], ["O", 0.8178, 0.4734, 0.8193], ["O", 0.6021, 0.443, 0.6526], ["O", 0.3708, 0.6366, 0.5354], ["O", 0.3014, 0.3003, 0.7017], ["N", 0.9977, 0.9755, 0.7119], ["Hf", 0.5828, 0.3085, 0.7607], ["N", 0.9008, 0.2347, 0.702], ["Hf", 0.4171, 0.7208, 0.8549], ["O", 0.1776, 0.109, 0.4852], ["O", 0.3868, 0.5281, 0.6601], ["O", 0.8741, 0.4573, 0.6724], ["Hf", 0.7507, 0.648, 0.9185], ["Al", 0.1062, 0.4577, 0.6098], ["O", 0.4293, 0.6807, 0.7191], ["Hf", 0.2053, 0.0114, 0.5372], ["O", 0.8979, 0.3701, 0.8885], ["N", 0.4295, 0.298, 0.607], ["O", 0.4726, 0.4214, 0.7382], ["O", 0.6324, 0.3837, 0.5288], ["O", 0.7974, 0.5634, 0.561], ["O", 0.5613, 0.5845, 0.7979], ["O", 0.0887, 0.3356, 0.6458], ["O", 0.0783, 0.3451, 0.4995], ["N", 0.9742, 0.4353, 0.5826], ["N", 0.7239, 0.1794, 0.8834], ["N", 0.6078, 0.6248, 0.962], ["Hf", 0.82, 0.0807, 0.8361], ["N", 0.4308, 0.7308, 0.6235], ["Hf", 0.112, 0.5637, 0.7521], ["Al", 0.9859, 0.3594, 0.6855], ["Al", 0.7309, 0.4931, 0.5184], ["O", 0.0396, 0.5826, 0.8059], ["O", 0.1754, 0.4155, 0.9557], ["Al", 0.7848, 0.198, 0.6008], ["O", 0.8267, 0.7656, 0.5066], ["O", 0.2622, 0.4769, 0.7692], ["O", 0.5206, 0.8362, 0.8242], ["O", 0.618, 0.9344, 0.9007], ["O", 0.1212, 0.5936, 0.633], ["N", 0.0619, 0.3112, 0.8137], ["Hf", 0.4866, 0.8708, 0.6596], ["Hf", 0.5427, 0.6126, 0.6436], ["O", 0.7276, 0.7797, 0.5853], ["O", 0.5776, 0.9455, 0.6109], ["O", 0.1791, 0.1041, 0.6498], ["N", 0.0616, 0.4022, 0.7329], ["Hf", 0.0906, 0.0161, 0.7636], ["O", 0.8282, 0.6325, 0.6379], ["Hf", 0.9303, 0.9686, 0.5765], ["N", 0.6193, 0.5932, 0.4963], ["O", 0.7735, 0.6829, 0.8562], ["Al", 0.853, 0.6095, 0.6939], ["O", 0.0921, 0.8566, 0.9291], ["O", 0.2293, 0.7512, 0.5963], ["Hf", 0.2863, 0.6753, 0.6565], ["O", 0.0928, 0.8151, 0.6518], ["O", 0.1913, 0.1343, 0.9739], ["Hf", 0.734, 0.3244, 0.6812], ["O", 0.279, 0.8618, 0.5209], ["O", 0.5747, 0.6925, 0.8832], ["Hf", 0.2177, 0.9476, 0.638], ["Hf", 0.4377, 0.3592, 0.6734], ["Al", 0.6917, 0.1095, 0.5351], ["O", 0.8516, 0.78, 0.6949], ["O", 0.1829, 0.0613, 0.822], ["Hf", 0.5168, 0.9861, 0.7894], ["Al", 0.7772, 0.7831, 0.6393], ["Hf", 0.4193, 0.5683, 0.7642], ["O", 0.3402, 0.6965, 0.7963], ["N", 0.5374, 0.9177, 0.7269], ["O", 0.2257, 0.4529, 0.576], ["O", 0.7279, 0.3676, 0.7419], ["N", 0.2293, 0.2628, 0.8898], ["O", 0.0215, 0.9919, 0.5215], ["Hf", 0.4818, 0.0896, 0.5923], ["O", 0.5176, 0.7929, 0.547], ["N", 0.5721, 0.2595, 0.6945], ["Hf", 0.9861, 0.4512, 0.8388], ["O", 0.5564, 0.0108, 0.5345], ["O", 0.6766, 0.9986, 0.8176], ["O", 0.3454, 0.8946, 0.9749], ["Hf", 0.729, 0.3472, 0.8544], ["O", 0.7481, 0.6115, 0.7336], ["Al", 0.2807, 0.1549, 0.9275], ["Hf", 0.2634, 0.4265, 0.9025], ["Hf", 0.5957, 0.0874, 0.6981], ["Hf", 0.8688, 0.1864, 0.9238], ["Hf", 0.258, 0.8622, 0.9219], ["Hf", 0.5914, 0.3608, 0.5885], ["Hf", 0.0277, 0.8057, 0.7079], ["Al", 0.526, 0.6445, 0.5403], ["O", 0.7446, 0.9898, 0.7093], ["O", 0.1614, 0.5895, 0.4976], ["O", 0.0927, 0.491, 0.8871], ["O", 0.7174, 0.7823, 0.7868], ["O", 0.1315, 0.2301, 0.5718], ["O", 0.5589, 0.5535, 0.5839], ["Al", 0.0832, 0.1908, 0.6235], ["O", 0.4298, 0.164, 0.9353], ["Hf", 0.9472, 0.2442, 0.7655]]}, "definitions": "The barrier for holes is the channel's valence edge less the insulator's, and that for electrons is the insulator's conduction edge less the channel's. By our own rule, the glass's valence edge passes over one filled level for every 20 anions, which in oxides usually puts it 0.2 to 0.7 eV under the highest, and with nitrogen can put it further. Its conduction edge passes over up to as many empty levels that are spread over fewer than ten atoms.", "run_times": ["r²SCAN and HSE06 on the channel's crystal in our DFT code (8 atoms): 28 s on 16 vCPUs (AMD EPYC).", "melt, quench and vibrations of the glass with PET-MAD, 6 runs (107 atoms): 1,385 to 3,462 s each on 4 vCPUs (AMD EPYC, Intel Xeon).", "r²SCAN relaxation of the glass in our DFT code, 6 runs (107 atoms): 176 to 462 s each on 16 vCPUs (AMD EPYC, Intel Xeon).", "levels of the glass in our DFT code, once with HSE06 and twice with dielectric-dependent PBE0, 6 runs (107 atoms): 370 to 725 s each on 16 vCPUs (AMD EPYC, Intel Xeon).", "melt and quench of the insulator on the channel with PET-MAD, 10 runs (249 atoms): 1,075 to 2,695 s each on 16 vCPUs (AMD EPYC, Intel Xeon).", "r²SCAN relaxation of the stack in our DFT code, 10 runs (249 atoms): 349 to 928 s each on 16 vCPUs (AMD EPYC, Intel Xeon)."]}